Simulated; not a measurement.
{"formula": "Y5Ga2Si2", "space_group": "Cmce", "property": "plasma frequency and Fermi velocity", "method": {"name": "r²SCAN", "program": "The DFT code and BoltzTraP2 26.3.1", "known_error": "In our tests on 28 metals, its plasma frequencies missed the measured ones by 13% in the median and were mostly too high, most of all in the magnets Fe and FeSn, at 1.7 and 2.6 times the measured."}, "notes": ["BoltzTraP2 interpolated the bands from 574 irreducible k-points. The sums over the Fermi surface are at 300 K, without spin–orbit coupling. The plasma frequency is Drude's, unscreened. All electrons are taken to have one mean free path λ, which isn't calculated. Correlations that make electrons heavier are left out."], "caution": "The crystal's structure or ground state is in some doubt; see the notes after the results.", "values": {"plasma_frequency_eV": 2.14, "rms_fermi_velocity_1e5_m_per_s": 2.32, "resistivity_times_mean_free_path_1e-16_ohm_m2": 27.2, "lowest_plasma_frequency_eV": 1.95, "highest_plasma_frequency_eV": 2.25, "resistivity_times_mean_free_path_along_best_axis_1e-16_ohm_m2": 24.4, "resistivity_times_mean_free_path_along_worst_axis_1e-16_ohm_m2": 34.6}, "structure": {"cell": {"a": 15.028, "b": 7.636, "c": 7.57}, "sites": [["Y", "4a", 0, 0, 0], ["Y", "16g", 0.1362, 0.1824, 0.3239], ["Ga", "8d", 0.2109, 0, 0], ["Si", "8f", 0, 0.1146, 0.6175]], "relaxed_in": "r²SCAN", "starting_structure": "a calculated one from the Alexandria database"}, "ground_state": {"method": "r²SCAN", "program": "dft", "energy_above_hull_meV_per_atom": 76, "magnetic_order": "none", "kind_of_order_is_decided_in_this_method": false}, "notes_on_the_results": {"notes": ["The plasma frequency is 2.25 eV along c, 2.22 along b and 1.95 along a, with a root mean square of 2.14. On their own k-mesh, these sums have 0.79 states per eV and atom at the Fermi level.", "The resistivity times λ is 24.4 × 10⁻¹⁶ Ω m² along c, 24.8 along b and 34.6 along a, with a harmonic mean of 27.2.", "The remaining notes are on the crystal's structure and ground state.", "The magnetic order is undecided, since the lowest states are too close to rank with confidence."]}, "run_times": {"this_property": ["r²SCAN single point with band energies, 7 runs (18 atoms, 120 k-points): from 11 s (bands at 40 k-points) to 47 s (bands at 574 k-points) on 16 vCPUs (AMD EPYC), summing to 3.5 min.", "BoltzTraP2, band interpolation and Boltzmann transport, 4 runs (18 atoms, 9 bands): from 3 s (40 irreducible k-points) to 5 s (574 irreducible k-points) on 4 vCPUs (AMD EPYC), summing to 15 s.", "Together these used 57 vCPU-minutes."]}}